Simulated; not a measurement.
{"formula": "Zr6PdZn5", "space_group": "Immm", "property": "Bader charges", "method": {"name": "r²SCAN, with Bader's analysis of the density", "program": "our DFT code", "known_error": "In our tests on over 100 crystals, our DFT code's and VASP's mean charges of an element differed by 0.01 e in the median, and by about 0.3 e at most, in perchlorates, where our DFT code's match a calculation with all the electrons."}, "notes": ["Sites are numbered by element in the order of the structure's list, and are given only where an element's atoms differ by 0.05 e or more.", "A Bader charge is not an oxidation state: in a salt it's usually smaller, and in an alloy it also counts how the atoms share the space.", "Our own script averages the atoms' charges, and gives any maximum of the density on a bond between two like atoms of a non-metal or metalloid to those atoms.", "Electrons between the atoms, as in an electride, count as an atom's unless the density has a maximum there."], "caution": "The crystal's structure or ground state is in some doubt; see the notes after the results.", "values": {"mean_charges_e": {"Zr": 1.17, "Pd": -1.67, "Zn": -1.07}, "charges_of_unlike_sites_e": {"Zr1": 1.22, "Zr2": 1.15, "Zn1": -1.04, "Zn2": -1.03, "Zn3": -1.14}, "mean_basin_volumes_Å3": {"Zr": 16.5, "Pd": 23.6, "Zn": 19.7}}, "structure": {"cell": {"a": 4.726, "b": 6.605, "c": 14.192}, "sites": [["Zr", "4g", 0, 0.2519, 0], ["Zr", "8l", 0, 0.2491, 0.3328], ["Pd", "2b", 0, 0.5, 0.5], ["Zn", "2c", 0.5, 0.5, 0], ["Zn", "4i", 0, 0, 0.1665], ["Zn", "4j", 0.5, 0, 0.3325]], "relaxed_in": "r²SCAN", "starting_structure": "a calculated one from the Alexandria database"}, "ground_state": {"method": "r²SCAN", "program": "our DFT code", "energy_above_hull_meV_per_atom": 48, "magnetic_order": "antiferromagnetic", "kind_of_order_is_decided_in_this_method": false}, "notes_on_the_results": {"notes": ["The remaining notes are on the crystal's structure and ground state.", "The magnetic order is undecided, since the lowest states are too close to rank with confidence. DFT often gives a metal weak moments that the real one lacks, so this one's may not be real."]}, "run_times": {"this_property": ["Our DFT code, r²SCAN single point with Bader charges (24 atoms, 216 k-points, spin-polarised): 83 s on 16 vCPUs (AMD EPYC)."]}}